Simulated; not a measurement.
{"formula": "NaC3O3", "space_group": "Fddd", "property": "electric field gradients and quadrupole couplings", "method": {"name": "r²SCAN", "program": "dft", "known_error": "In our tests on 74 crystals, 83 quadrupole couplings of various elements lay typically 10% from the measured ones, and within 25% four times in five, though small ones can be far off."}, "notes": ["The gradients are for atoms at rest. Vzz is the tensor's principal value of largest size. A coupling is the size of eQVzz/h, for the isotope's tabulated quadrupole moment Q (Stone, IAEA, INDC(NDS)-0833, 2021). A site's number counts its element's sites in the structure's order."], "values": {"sites": {"Na": {"Vzz_1e21_V_per_m2": -0.43, "asymmetry": 0.39, "Vzz_axis": "at 87° to its shortest bond (to O)", "isotope": "23Na", "quadrupole_coupling_size_MHz": 1.08, "highest_NQR_line_MHz": 0.552}, "C1": {"Vzz_1e21_V_per_m2": 3.74, "asymmetry": 0.39}, "C2": {"Vzz_1e21_V_per_m2": 3.87, "asymmetry": 0.36}, "O1": {"Vzz_1e21_V_per_m2": -16.1, "asymmetry": 0.02, "isotope": "17O", "quadrupole_coupling_size_MHz": 9.99, "highest_NQR_line_MHz": 3.0}, "O2": {"Vzz_1e21_V_per_m2": -16.0, "asymmetry": 0.02, "isotope": "17O", "quadrupole_coupling_size_MHz": 9.92, "highest_NQR_line_MHz": 2.98}}}, "structure": {"origin_choice": 2, "cell": {"a": 7.901, "b": 11.34, "c": 14.253}, "sites": [["Na", "16f", 0.125, 0.2713, 0.125], ["C", "16g", 0.125, 0.125, 0.5216], ["C", "32h", 0.0354, 0.368, 0.9264], ["O", "16g", 0.125, 0.125, 0.4343], ["O", "32h", 0.0781, 0.3568, 0.2814]], "relaxed_in": "r²SCAN", "starting_structure": "a measured one from the Crystallography Open Database"}, "ground_state": {"method": "r²SCAN", "program": "dft", "energy_above_hull_meV_per_atom": 268, "magnetic_order": "none"}, "notes_on_the_results": {"notes": ["The remaining notes are on the crystal's structure and ground state.", "At its size, the gap in r²SCAN is typically 20 to 40% too narrow, by our tests, and can be under half the real one."]}, "run_times": {"this_property": ["r²SCAN single point with electric field gradients (28 atoms, 128 k-points): 6 s on 16 vCPUs (AMD EPYC)."]}}